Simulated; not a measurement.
{"formula": "Ir3B2", "space_group": "Imma", "property": "surface energy and work function", "of": {"face": "(0 1 1)", "terminations": ["Ir, with IrB at 0.93 Å beneath it as cut", "IrB, with Ir at 0.80 Å beneath it as cut"]}, "method": {"name": "r²SCAN on a slab", "program": "dft", "known_error": "In our r²SCAN tests, work functions were 0.2 eV too low on average and up to 0.7 (37 faces of 16 crystals), and five elements' mean surface energies within 21% of measurement; compounds' are untested."}, "notes": ["The surface stress is rough: in our test on one face of a metal, it went from 0.8 to 1.9 N/m with the mesh and the thickness.", "The cut breaks 22.7 Ir–B (2.06 to 2.32 Å) and 22.7 Ir–Ir (2.83 to 2.86 Å) bonds per nm², for the two new faces together.", "The slab's two sides differ, so its energy and stress are their means, and any pair of numbers is in the order of the terminations.", "The slab is bare and stoichiometric. A learned potential (PET-OMat) chose its cut and starting positions, from which r²SCAN relaxed it, with its middle held. A reconstruction may have been missed, and no other thickness was tried.", "The values leave out spin–orbit coupling."], "structure": {"cell": {"a": 2.83, "b": 5.715, "c": 14.48}, "sites": [["Ir", "4a", 0, 0, 0], ["Ir", "8h", 0, 0.0026, 0.3287], ["B", "4e", 0, 0.25, 0.4322], ["B", "4e", 0, 0.25, 0.8739]], "relaxed_in": "r²SCAN", "starting_structure": "a guess, made by putting other elements into another crystal's structure, and relaxing or resizing it with learned potentials", "slab": {"atoms": 30, "thickness_A": 15.9, "surface_cell": {"a": 2.83, "b": 7.91, "gamma": 79.7}}}, "values": {"mean_surface_energy_J_per_m2": 2.76, "work_function_eV": [5.08, 5.18], "mean_tensile_surface_stress_averaged_over_directions_N_per_m": 3.7, "outer_atoms_move_out_from_slab_middle_A": [{"Ir": -0.29}, {"B": -0.15, "Ir": -0.04}]}, "ground_state": {"method": "r²SCAN", "program": "dft", "energy_above_hull_meV_per_atom": 2, "magnetic_order": "none"}, "notes_on_the_results": {"notes": ["Another cut of this face gives 2.65 J/m², as the mean of its two sides.", "Another cut of this face gives 2.69 J/m²."]}, "run_times": {"this_property": ["The learned potential PET-OMat, first guess at the structure, which DFT may not use (10 atoms): 12 s on 4 vCPUs (AMD EPYC).", "The learned potential PET-OMat, screening and relaxations of candidate slabs, 3 runs (at most 112 atoms): from 57 s (1 face) to 5.3 min (15 faces) on 16 vCPUs (AMD EPYC), summing to 8.0 min.", "r²SCAN relaxation in a fixed cell, 5 runs (cell with vacuum): from 14 s (20 atoms, 91 k-points, 4 steps) to 95 s (60 atoms, 35 k-points, 6 steps) on 16 vCPUs (AMD EPYC), summing to 5.4 min.", "r²SCAN single point, 9 runs: from 18 s (20 atoms, 200 k-points, cell with vacuum) to 1.9 min (60 atoms, 70 k-points, cell with vacuum) on 16 vCPUs (AMD EPYC), summing to 8.8 min.", "Together these used 5.9 vCPU-hours.", "These runs were for 5 cuts of its faces together."]}}